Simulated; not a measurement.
{"formula": "BiInSe", "space_group": "Pnma", "property": "electric field gradients and quadrupole couplings", "method": {"name": "r²SCAN+rVV10", "program": "dft", "known_error": "In our tests on 74 crystals, 83 quadrupole couplings of various elements lay typically 10% from the measured ones, and within 25% four times in five, though small ones can be far off."}, "notes": ["The gradients are for atoms at rest. Vzz is the tensor's principal value of largest size. A coupling is the size of eQVzz/h, for the isotope's tabulated quadrupole moment Q (Stone, IAEA, INDC(NDS)-0833, 2021, and for Bi arXiv:2503.19488). The gradients are calculated with harder PAW data than usual, which can change the gradients at elements other than Bi by about a tenth.", "Spin–orbit coupling is left out, which can move the gradients at and beside Bi and In. In our tests it moved some heavy elements' by next to nothing, and Bi's in Bi₂Se₃ by over half.", "The remaining notes are on the crystal's structure and ground state.", "The ground state's two gaps alone don't show whether spin–orbit coupling has inverted the bands.", "Without spin–orbit coupling, the gap in r²SCAN+rVV10 of a compound of Pb, Bi or Po can be far wider than the real one, as it is in PbTe and Bi₂Te₃.", "With spin–orbit coupling a gap in r²SCAN+rVV10 is usually too narrow, unless the bands are inverted, so it needn't be nearer the real one than the gap without."], "values": {"sites": {"Bi": {"Vzz_1e21_V_per_m2": -10.3, "asymmetry": 0.54, "Vzz_axis": "at 47° to its shortest bond (to In)", "isotope": "209Bi", "quadrupole_coupling_size_MHz": 105, "highest_NQR_line_MHz": 17.1}, "In": {"Vzz_1e21_V_per_m2": -13.5, "asymmetry": 0.09, "isotope": "115In", "quadrupole_coupling_size_MHz": 251, "highest_NQR_line_MHz": 41.9}, "Se": {"Vzz_1e21_V_per_m2": -11.1, "asymmetry": 0.08}}}, "structure": {"cell": {"a": 17.148, "b": 4.23, "c": 5.072}, "sites": [["Bi", "4c", 0.0339, 0.25, 0.1787], ["In", "4c", 0.1736, 0.25, 0.8631], ["Se", "4c", 0.3196, 0.25, 0.0341]], "relaxed_in": "r²SCAN+rVV10", "starting_structure": "a guess, made by putting other elements into another crystal's structure, and relaxing or resizing it with learned potentials"}, "ground_state": {"method": "r²SCAN+rVV10", "program": "dft", "energy_above_hull_meV_per_atom": 0, "magnetic_order": "none"}, "notes_on_the_results": {"notes": ["By Löwdin's projections, Bi's p orbital along the axis of Vzz holds 1.10 electrons, and the two across it 1.00 each on average. These counts move charge from anions to cations, so they compare only between sites with like neighbours, and to about 0.03 electron. In our tests an imbalance of under 0.2 electron followed the gradient poorly."]}, "run_times": {"this_property": ["r²SCAN+rVV10 single point with electric field gradients (12 atoms, 120 k-points, 800 eV cutoff): 72 s on 4 vCPUs (AMD EPYC).", "r²SCAN+rVV10 single point (12 atoms, 120 k-points): 38 s on 4 vCPUs (AMD EPYC).", "Together these used 7.3 vCPU-minutes."]}}